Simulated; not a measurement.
{"step": "Si–H → bare Si + H on a nearby anion", "site": "a dangling bond on Si, backed by three Si", "place": "0.7 Å into the Si from interface 2, Si(001) under SiO₂", "stack": "SiO₂ on Si(001)", "series": ["H that leaves one passivated site, to end on a nearby anion (at H137, a dangling bond on Si, backed by three Si) in a stack of SiO₂ on Si(001), by the charge", "the step X–H → bare X + H on a nearby anion (X is the site's own atom), at the dangling bonds in a stack of SiO₂ on Si(001)"], "model": "The clean cell has 258 atoms and is 12.2 × 12.2 Å in the plane. It repeats 18 Å of Si and 12 Å of amorphous SiO₂, with no vacuum. In the plane the Si has r²SCAN's lattice constant (a = 5.444 Å). The film is one small, fully bonded network of about 2.3 g/cm³, which stands in for the glass. The channel's atoms with one, two and three bonds to O number 2, 6 and 2 at interface 1, and 4, 5 and 2 at interface 2. The cell is one of 48 networks that were annealed by switching bonds under a model of springs, with six H atoms on chosen sorts of site. The learned potential PET-MAD relaxed the lowest, and r²SCAN chose among eight for a low energy, a clean gap, a small field in the channel and a usual density. The cell was aged until 47 anneals and pushes with PET-MAD proposed nothing that r²SCAN put 0.01 eV lower. r²SCAN then relaxed its atoms and its period. A real interface has many local structures, and this is only one.", "method": "Plane-wave PAW DFT in our DFT code, with waves that fade out about a cutoff of 510 eV and end at 561, the one k-point (¼, ¼, ¼) and 0.01 eV of Gaussian smearing. A model of springs sketched routes for this step, with its possible partners and the sides from which they meet. A learned potential followed those, and proposed 4 routes. The meta-GGA r²SCAN took a single point at each one's top, and relaxed the ends of each, with all atoms free in a fixed lattice. It ran a climbing-image nudged elastic band of five inner images on 2 of them, and the one with about the lowest top is given, with a preference for the named bonds and for low ends. The screened hybrid HSE06 then relaxed that route's ends and band again. The values in the double range-separated hybrid HISS are single points on HSE06's structures. The values in the GGA RPBE are single points on r²SCAN's structures. The periodic images of each stage's fitted dipole are removed by this study's own model of layered dielectrics. Every functional's start, top and end were solved with a search for lower electronic states. This is one step at one site of one model, and another mechanism can be lower. The energies have no vibrations, tunnelling or temperature.", "known_errors": "Against 10 measured activation energies of H₂'s reaction with dangling bonds and of the H's loss, with zero-point terms, HSE06 was 0.35 eV off on average (16% of their size). That missed our marks, but beat predicting no change between like cases. The others' mean misses were: HISS 0.36 eV (17%), r²SCAN 0.39 eV (18%). At the Si and Ge of a channel, its barriers counted from H₂ in the gas were on average 0.33 eV too low (21%), and its energies to free an H atom 0.48 eV too high (18%). Some of the measured barriers count from H₂ dissolved in the oxide, which could move that first error by 0.1 eV (6%) either way. Those are all in Si, SiGe, SiC or SiO₂, and no other material's, passivant's or step's energy was checked. In 162 cases drawn at random, a wider search from another seed found a top over 0.1 eV lower in r²SCAN for 11, by up to 1.05 eV (65% of its barrier). In 124 cases, VASP's r²SCAN barrier on the same structures differed by 0.01 eV on average (0.9%).", "notes": ["In r²SCAN the end lies under 0.03 eV below the top, and so is hardly a minimum."], "conventions": "The reaction energy is the end's less the start's. Each is this route's own local minimum, with the reactants or the products side by side, and their lowest form can lie well under it. Atoms keep their numbers in the clean stack, but for added ones and the site's own H, which follow those, and z runs across the layers. Each near atom is given in one periodic image, so a bond may cross the cell's edge. An IAO charge is an atom's charge in our DFT code's intrinsic atomic orbitals.", "bonds_in_HSE06": {"broken": ["Si1–H259"], "formed": ["O190–H259"]}, "barrier_eV": {"HSE06": 2.39, "HISS": 2.63, "r²SCAN": 2.35, "RPBE": 2.17}, "reverse_barrier_eV": {"HSE06": 0.06, "HISS": 0.11, "r²SCAN": 0.01, "RPBE": 0.0}, "reaction_energy_eV": {"HSE06": 2.32, "HISS": 2.52, "r²SCAN": 2.34, "RPBE": 2.17}, "agreement_of_the_functionals": {"spread_of_the_barrier": "0.46 eV, or 19% of HSE06's barrier", "all_give_the_reaction_energy_one_sign": true}, "paths": {"HSE06": {"distance_along_it_angstrom": [0.0, 0.45, 1.0, 1.5, 1.94, 2.41, 2.98], "uncorrected_energy_eV": [0.0, 0.02, 0.17, 0.56, 1.47, 2.4, 2.35], "lengths_angstrom": {"Si1–H259": [1.48, 1.49, 1.49, 1.52, 1.71, 2.2, 2.6], "O190–H259": [2.94, 2.8, 2.48, 2.12, 1.68, 1.15, 1.01]}}, "r²SCAN": {"distance_along_it_angstrom": [0.0, 0.47, 0.94, 1.45, 1.93, 2.39, 2.66], "uncorrected_energy_eV": [0.0, 0.03, 0.16, 0.58, 1.66, 2.37, 2.37], "lengths_angstrom": {"Si1–H259": [1.48, 1.49, 1.49, 1.52, 1.8, 2.31, 2.5], "O190–H259": [2.91, 2.7, 2.45, 2.09, 1.6, 1.1, 1.04]}}}, "hydrogen's_vibrations_in_r²SCAN": {"moving_atoms_with_all_others_held": ["H259"], "harmonic_modes_per_cm": {"start": [574, 618, 2183], "top": [719, 815, 1604], "end": [705, 1056, 2322]}, "note": "The top's unstable mode needs atoms that are held here, so it isn't among these, and the top's zero-point term keeps a mode too many.", "zero_point_energy_to_add_eV": {"barrier": {"H": -0.015, "D": -0.01}, "reverse_barrier": {"H": -0.059, "D": -0.041}, "reaction_energy": {"H": 0.044, "D": 0.031}}}, "rates": {"about": "Estimates as (kT/h) exp(−barrier/kT), with any zero-point term above, and with no entropy or tunnelling. They are for atoms that already lie as at that end, so the supply of a reactant isn't in them. A barrier under 0.15 eV has none, nor has a path with no top between its ends, or an end that is held or that lies over a dip. The isotope ratio is from the harmonic partition functions of the modes above. An error of 0.1 eV is a factor of 18 at 125 °C, and of 6 at 400 °C.", "forward at 125 °C": {"log10_per_second": {"HSE06": -17.1, "HISS": -20.2, "r²SCAN": -16.6, "RPBE": -14.4}, "spread_in_decades": 5.8, "rate_over_that_with_D_for_every_moving_H": 1.2}, "forward at 400 °C": {"log10_per_second": {"HSE06": -4.6, "HISS": -6.4, "r²SCAN": -4.3, "RPBE": -3.0}, "spread_in_decades": 3.4, "rate_over_that_with_D_for_every_moving_H": 1.1}}, "electrons_in_HSE06": {"gap of Si, eV": 1.13, "start": {"iao_charges": {"H259": -0.06, "Si1": 0.08, "O190": -0.92}}, "top": {"iao_charges": {"H259": 0.3, "Si1": -0.29, "O190": -0.78}}, "end": {"iao_charges": {"H259": 0.39, "Si1": -0.37, "O190": -0.76}, "localised orbitals over the valence edge of Si": [{"eV": -0.28, "spin": "both", "filling": 1.0, "largest_shares": {"Si1": 0.21, "H259": 0.06, "Si11": 0.04, "Si9": 0.04}}]}}, "ends_in_HSE06": {"start": [{"atom": "H259", "bonds_angstrom": {"Si1": 1.484}}, {"atom": "Si1", "bonds_angstrom": {"H259": 1.484, "Si11": 2.33, "Si13": 2.356, "Si9": 2.431}, "bond_angles_degrees": [102.0, 105.0, 110.5, 111.2, 112.0, 115.3]}, {"atom": "O190", "bonds_angstrom": {"Si150": 1.632, "Si173": 1.637}, "bond_angles_degrees": [137.3]}], "end": [{"atom": "H259", "bonds_angstrom": {"O190": 1.013}}, {"atom": "Si1", "bonds_angstrom": {"Si11": 2.354, "Si13": 2.414, "Si9": 2.479}, "bond_angles_degrees": [93.0, 96.6, 101.4]}, {"atom": "O190", "bonds_angstrom": {"H259": 1.013, "Si150": 1.771, "Si173": 1.782}, "bond_angles_degrees": [107.3, 123.8, 128.0]}]}, "near_atoms_in_HSE06_angstrom": {"start": {"H259": [-0.59, -1.2, 0.63], "O190": [0.97, 0.72, -0.96], "Si1": [-0.99, -1.44, 2.04], "Si173": [2.06, -0.48, -0.72], "Si150": [0.7, 1.89, -2.06], "O227": [1.33, -1.94, -0.9], "O178": [2.75, -0.31, 0.74], "O184": [-2.34, 1.95, 0.81], "O218": [-0.73, 2.65, -1.91], "O210": [0.24, 2.98, 1.31], "Si10": [-1.17, 2.33, 1.93], "Si11": [-0.8, 0.53, 3.28], "O212": [0.72, 1.19, -3.51], "O236": [3.26, -0.26, -1.77], "O237": [1.84, 3.04, -2.02], "Si171": [1.14, -3.56, -1.06], "O214": [-0.51, -1.16, -3.83], "Si13": [0.4, -2.92, 3.25], "Si9": [-3.33, -2.05, 2.2], "Si142": [0.66, -0.16, -4.38], "O234": [0.86, -4.27, 0.37], "O188": [-4.04, -2.66, 0.84], "Si29": [-2.65, 0.21, 4.68], "Si30": [-1.31, -3.57, 4.74]}, "top, those over 0.1 Å from the start": {"H259": [0.0, 0.0, 0.0], "O190": [0.74, 0.47, -0.74], "Si1": [-0.8, -1.2, 1.66], "Si173": [2.1, -0.63, -0.65], "Si150": [0.58, 1.77, -1.91], "O227": [1.43, -2.08, -0.9], "O218": [-0.81, 2.57, -1.83], "O212": [0.68, 1.01, -3.31], "O236": [3.1, -0.13, -1.79], "O237": [1.8, 2.79, -1.77], "Si171": [1.17, -3.71, -1.05], "O214": [-0.58, -1.23, -3.8], "Si13": [0.4, -2.74, 3.1], "Si9": [-3.16, -1.93, 2.07], "Si142": [0.59, -0.24, -4.32], "O234": [0.89, -4.39, 0.38], "O188": [-3.99, -2.58, 0.79], "Si30": [-1.25, -3.49, 4.64]}, "end, those over 0.1 Å from the start": {"H259": [0.05, 0.24, -0.22], "O190": [0.8, 0.56, -0.83], "Si1": [-0.84, -1.28, 1.69], "Si173": [2.13, -0.62, -0.67], "O227": [1.42, -2.04, -0.92], "O212": [0.72, 1.06, -3.39], "O236": [3.12, -0.11, -1.81], "O237": [1.84, 2.86, -1.86], "Si171": [1.17, -3.67, -1.05], "Si13": [0.37, -2.78, 3.14], "Si9": [-3.18, -1.97, 2.12]}}, "other_routes_in_r²SCAN": ["Its end relaxed to the start's bonds, or most of the way.", "Its top lies 0.03 eV over the given one's."], "run_times": ["r²SCAN relaxation in our DFT code (258 atoms): 66 s on 16 vCPUs (AMD EPYC).", "r²SCAN single point with a search for lower states in our DFT code, 4 runs (258 atoms): 119 to 237 s each on 16 vCPUs (AMD EPYC, Intel Xeon).", "sketches of the reaction's routes from a model of springs: 3 s on 2 vCPUs (Intel Xeon).", "searches for saddles and their ends with a learned potential, and not DFT (258 atoms): 22 s on one shared H100.", "r²SCAN single point in our DFT code, 4 runs (258 atoms): 30 to 109 s each on 16 vCPUs (AMD EPYC, Intel Xeon).", "r²SCAN relaxation of a reaction's end in our DFT code, 8 runs (258 atoms): 49 to 522 s each on 16 vCPUs (AMD EPYC, AMD EPYC 9755, Intel Xeon).", "r²SCAN elastic band in our DFT code, 2 runs (258 atoms): 666 to 2,485 s each on 16 vCPUs (AMD EPYC, Intel Xeon).", "HSE06 relaxation in our DFT code (258 atoms): 20 s on one H100.", "HSE06 single point with a search for lower states in our DFT code (258 atoms): 34 s on one H200.", "HSE06 relaxation of a reaction's end in our DFT code, 2 runs (258 atoms): 283 to 540 s each on 16 vCPUs (Intel Xeon).", "HSE06 elastic band in our DFT code (258 atoms): 2,867 s on 32 vCPUs (AMD EPYC 9755).", "HSE06 single point with a search for lower states in our DFT code, 3 runs (258 atoms): 34 to 35 s each on one H100.", "HISS single point with a search for lower states in our DFT code, 3 runs (258 atoms): 48 to 49 s each on one H100.", "HISS single point with a search for lower states in our DFT code (258 atoms): 60 s on one H200.", "RPBE single point with a search for lower states in our DFT code, 4 runs (258 atoms): 65 to 109 s each on 16 vCPUs (AMD EPYC, Intel Xeon).", "r²SCAN displacements of hydrogen in our DFT code, 3 runs (258 atoms): 168 to 526 s each on 16 vCPUs (AMD EPYC, Intel Xeon)."]}